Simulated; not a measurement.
{"material": "Al₀.₇₅Ga₀.₂₅N/In₀.₀₆₂₅Al₀.₃₇₅Ga₀.₅₆₂₅N on AlN(0001)", "family": "junctions of wurtzite nitrides and oxides", "design": {"substrate": "AlN", "face": "0001", "first": "Al0.75Ga0.25N", "second": "In0.0625Al0.375Ga0.5625N"}, "junction": "Al₀.₇₅Ga₀.₂₅N/In₀.₀₆₂₅Al₀.₃₇₅Ga₀.₅₆₂₅N on AlN(0001)", "substrate": "AlN", "face": "0001", "method": "VASP. Each layer is strained to the substrate's lattice and relaxed in r²SCAN+rVV10. Its band edges are HSE06's, plus the shift that spin–orbit coupling gives the valence edge in r²SCAN. A superlattice of the two, relaxed in r²SCAN, lines them up. An alloy's conduction edge is the centre of its lowest unfolded valley.", "check_against_measurements": {"summary": "Against ten measured wurtzite junctions, all with GaN or ZnO as one side, changes in the barrier for holes were worse than predicting none. That comes from ScAlN on GaN, which missed a second-hand value (Jin et al., 2020, as quoted by Lonergan et al., 2026) by 0.79 eV. Our DFT code gives the same barrier within 0.01, and the cause is unchecked. Scandium was left out of these rules after that was seen. The other nine missed by 0.07 on average, where their measured barriers average only 0.11 and none is over 0.25, so they miss the bar too. Of four barriers for electrons, two came out at about half the measured value, and one at over twice it. Larger barriers are unchecked, and the gaps weren't scored.", "properties": {"barrier for electrons": {"bar": "missed, with only four measured junctions against the six needed, which were 0.18 eV off on barriers that average 0.33", "least_change_taken_as_resolved": "0.35 eV"}, "barrier for holes": {"bar": "missed, with an error in a change of 0.25 eV, or 0.09 without one junction with scandium, where predicting no change has 0.17 and the bar is half of that", "least_change_taken_as_resolved": "0.35 eV"}}, "failed": {"barrier for holes, counting one junction with scandium, which was then left out of the family": "an error in a change of 0.25 eV, against a bar of 0.09 and 0.17 for predicting no change"}}, "limits": "The atoms are at rest and the interfaces abrupt. Each layer is taken as coherent and uniform, whether or not it could be grown so. This method's gaps are mostly too small, by up to about 0.3 eV in cubic III–V compounds, 0.5 in cubic II–VI ones and 0.9 in ZnO, so it can close a narrow gap that is really open. On this polar face the layers' polarisation gives them fields. The barriers are the steps at the interfaces, without those. An alloy's small cell can split its top valence bands without any strain, which lifts its valence edge. The small cell also mixes the valleys, so the conduction edge can lie 0.3 eV above the cell's lowest level, and is then uncertain by about 0.1. The line-up is the mean over two cuts of the alloy's cell, of which the first is shown.", "definition": "A barrier is the step in energy that a carrier meets in passing from the first layer into the second, as the mean of the superlattice's two interfaces. For electrons it is the second layer's conduction edge less the first's, and for holes the first layer's valence edge less the second's.", "barriers_eV": {"HSE06": {"electrons": -0.736, "holes": -0.565}, "HSE06 with spin–orbit coupling": {"electrons": -0.736, "holes": -0.561}}, "alignment_as_calculated": "of type I, with both carriers in the second layer", "fields_along_0001_in_the_superlattices_layers_MV_per_cm": [2.6, -3.2], "first_layer": {"material": "Al0.75Ga0.25N", "cell": "one special quasirandom structure of 32 atoms", "unstrained_a_by_Vegards_law_A": 3.122, "mean_strain_in_plane_percent": -0.64, "strain_along_growth_axis_percent": 0.47, "mean_tensile_stress_in_plane_GPa": -2.9, "mean_bond_lengths_A": {"Al–N": 1.885, "Ga–N": 1.936}, "band_gap_eV": {"HSE06": 5.045, "HSE06 with spin–orbit coupling": 5.042}, "HSE06_valleys_above_conduction_edge_eV": {"Γ": [0.0], "U": [1.04, 1.05, 1.03], "K": [1.27], "M": [1.9, 1.92, 1.9]}, "r2SCAN_splitting_of_top_two_valence_bands_by_strain_and_the_cells_low_symmetry_eV": 0.013, "structure_before_relaxing": {"cell_A": [[6.204, 0.0, 0.0], [-3.102, 5.373, 0.0], [0.0, 0.0, 10.085]], "symbols": ["Al", "N", "Al", "N", "Al", "N", "Ga", "N", "Al", "N", "Ga", "N", "Al", "N", "Al", "N", "Al", "N", "Al", "N", "Al", "N", "Ga", "N", "Al", "N", "Al", "N", "Ga", "N", "Al", "N"], "positions_A": [[-0.0, 1.791, 1.261], [-0.0, 1.791, 3.152], [1.551, 0.895, 3.782], [1.551, 0.895, 0.63], [-0.0, 1.791, 6.303], [-0.0, 1.791, 8.194], [1.551, 0.895, 8.824], [1.551, 0.895, 5.673], [-1.551, 4.477, 1.261], [-1.551, 4.477, 3.152], [-0.0, 3.582, 3.782], [-0.0, 3.582, 0.63], [-1.551, 4.477, 6.303], [-1.551, 4.477, 8.194], [-0.0, 3.582, 8.824], [-0.0, 3.582, 5.673], [3.102, 1.791, 1.261], [3.102, 1.791, 3.152], [4.653, 0.895, 3.782], [4.653, 0.895, 0.63], [3.102, 1.791, 6.303], [3.102, 1.791, 8.194], [4.653, 0.895, 8.824], [4.653, 0.895, 5.673], [1.551, 4.477, 1.261], [1.551, 4.477, 3.152], [3.102, 3.582, 3.782], [3.102, 3.582, 0.63], [1.551, 4.477, 6.303], [1.551, 4.477, 8.194], [3.102, 3.582, 8.824], [3.102, 3.582, 5.673]]}, "structure_after_relaxing": {"cell_A": [[6.204, 0.0, 0.0], [-3.102, 5.373, 0.0], [0.0, 0.0, 10.094]], "symbols": ["Al", "N", "Al", "N", "Al", "N", "Ga", "N", "Al", "N", "Ga", "N", "Al", "N", "Al", "N", "Al", "N", "Al", "N", "Al", "N", "Ga", "N", "Al", "N", "Al", "N", "Ga", "N", "Al", "N"], "positions_A": [[0.001, 1.794, 1.264], [0.003, 1.752, 3.15], [1.551, 0.893, 3.774], [1.554, 0.898, 0.689], [0.001, 1.785, 6.287], [-0.001, 1.828, 8.176], [1.553, 0.898, 8.829], [1.551, 0.891, 5.681], [-1.554, 4.474, 1.252], [-1.586, 4.497, 3.14], [-0.002, 3.583, 3.773], [-0.003, 3.579, 0.644], [-1.557, 4.478, 6.299], [-1.554, 4.439, 8.198], [-0.007, 3.58, 8.833], [-0.033, 3.565, 5.714], [3.1, 1.797, 1.276], [3.099, 1.792, 3.172], [4.653, 0.896, 3.762], [4.65, 0.9, 0.701], [3.102, 1.793, 6.272], [3.102, 1.832, 8.163], [4.65, 0.906, 8.843], [4.654, 0.93, 5.659], [1.553, 4.471, 1.249], [1.585, 4.493, 3.144], [3.104, 3.582, 3.765], [3.105, 3.576, 0.64], [1.559, 4.478, 6.307], [1.553, 4.441, 8.259], [3.108, 3.578, 8.835], [3.137, 3.566, 5.654]]}}, "second_layer": {"material": "In0.0625Al0.375Ga0.5625N", "cell": "one special quasirandom structure of 32 atoms", "unstrained_a_by_Vegards_law_A": 3.174, "mean_strain_in_plane_percent": -2.27, "strain_along_growth_axis_percent": 1.36, "mean_tensile_stress_in_plane_GPa": -10.9, "mean_bond_lengths_A": {"Al–N": 1.88, "Ga–N": 1.928, "In–N": 2.07}, "band_gap_eV": {"HSE06": 3.744, "HSE06 with spin–orbit coupling": 3.745}, "HSE06_valleys_above_conduction_edge_eV": {"Γ": [0.0], "U": [1.62, 1.65, 1.62], "K": [2.03], "M": [2.69, 2.75, 2.69]}, "r2SCAN_splitting_of_top_two_valence_bands_by_strain_and_the_cells_low_symmetry_eV": 0.084, "structure_before_relaxing": {"cell_A": [[6.204, 0.0, 0.0], [-3.102, 5.373, 0.0], [0.0, 0.0, 10.412]], "symbols": ["Al", "N", "Ga", "N", "Ga", "N", "Al", "N", "Ga", "N", "Al", "N", "Ga", "N", "Ga", "N", "Al", "N", "Ga", "N", "Ga", "N", "Al", "N", "Ga", "N", "Al", "N", "Ga", "N", "In", "N"], "positions_A": [[-0.0, 1.791, 1.302], [-0.0, 1.791, 3.254], [1.551, 0.895, 3.905], [1.551, 0.895, 0.651], [-0.0, 1.791, 6.508], [-0.0, 1.791, 8.46], [1.551, 0.895, 9.111], [1.551, 0.895, 5.857], [-1.551, 4.477, 1.302], [-1.551, 4.477, 3.254], [-0.0, 3.582, 3.905], [-0.0, 3.582, 0.651], [-1.551, 4.477, 6.508], [-1.551, 4.477, 8.46], [-0.0, 3.582, 9.111], [-0.0, 3.582, 5.857], [3.102, 1.791, 1.302], [3.102, 1.791, 3.254], [4.653, 0.895, 3.905], [4.653, 0.895, 0.651], [3.102, 1.791, 6.508], [3.102, 1.791, 8.46], [4.653, 0.895, 9.111], [4.653, 0.895, 5.857], [1.551, 4.477, 1.302], [1.551, 4.477, 3.254], [3.102, 3.582, 3.905], [3.102, 3.582, 0.651], [1.551, 4.477, 6.508], [1.551, 4.477, 8.46], [3.102, 3.582, 9.111], [3.102, 3.582, 5.857]]}, "structure_after_relaxing": {"cell_A": [[6.204, 0.0, 0.0], [-3.102, 5.373, 0.0], [0.0, 0.0, 10.41]], "symbols": ["Al", "N", "Ga", "N", "Ga", "N", "Al", "N", "Ga", "N", "Al", "N", "Ga", "N", "Ga", "N", "Al", "N", "Ga", "N", "Ga", "N", "Al", "N", "Ga", "N", "Al", "N", "Ga", "N", "In", "N"], "positions_A": [[-0.0, 1.786, 1.274], [-0.0, 1.828, 3.171], [1.542, 0.907, 3.898], [1.557, 0.93, 0.628], [0.0, 1.79, 6.537], [-0.0, 1.752, 8.504], [1.563, 0.896, 9.114], [1.541, 0.905, 5.828], [-1.53, 4.495, 1.368], [-1.543, 4.443, 3.311], [-0.0, 3.563, 3.897], [0.0, 3.554, 0.658], [-1.539, 4.476, 6.467], [-1.463, 4.573, 8.397], [-0.0, 3.594, 9.113], [0.0, 3.556, 5.781], [3.102, 1.767, 1.334], [3.102, 1.811, 3.218], [4.662, 0.907, 3.898], [4.647, 0.93, 0.628], [3.102, 1.778, 6.501], [3.102, 1.659, 8.435], [4.641, 0.896, 9.114], [4.663, 0.905, 5.828], [1.53, 4.495, 1.368], [1.543, 4.443, 3.311], [3.102, 3.568, 3.888], [3.102, 3.55, 0.851], [1.539, 4.476, 6.467], [1.463, 4.573, 8.397], [3.102, 3.59, 9.171], [3.102, 3.57, 5.793]]}}, "superlattice_before_relaxing": {"cell_A": [[6.204, 0.0, 0.0], [-3.102, 5.373, 0.0], [0.0, 0.0, 30.755]], "symbols": ["Al", "N", "Al", "N", "Al", "N", "Ga", "N", "Al", "N", "Ga", "N", "Al", "N", "Al", "N", "Al", "N", "Al", "N", "Al", "N", "Ga", "N", "Al", "N", "Al", "N", "Ga", "N", "Al", "N", "Al", "N", "Al", "N", "Al", "N", "Ga", "N", "Al", "N", "Al", "N", "Al", "N", "Al", "N", "Al", "N", "Ga", "N", "Ga", "N", "Al", "N", "Ga", "N", "Al", "N", "Ga", "N", "Ga", "N", "Al", "N", "Ga", "N", "Ga", "N", "Al", "N", "Ga", "N", "Al", "N", "Ga", "N", "In", "N", "Al", "N", "Ga", "N", "Ga", "N", "Al", "N", "Al", "N", "Ga", "N", "Ga", "N", "Al", "N"], "positions_A": [[0.001, 1.794, 1.264], [0.003, 1.752, 3.15], [1.551, 0.893, 3.774], [1.554, 0.898, 0.689], [0.001, 1.785, 6.287], [-0.001, 1.828, 8.176], [1.553, 0.898, 8.829], [1.551, 0.891, 5.681], [-1.554, 4.474, 1.252], [-1.586, 4.497, 3.14], [-0.002, 3.583, 3.773], [-0.003, 3.579, 0.644], [-1.557, 4.478, 6.299], [-1.554, 4.439, 8.198], [-0.007, 3.58, 8.833], [-0.033, 3.565, 5.714], [3.1, 1.797, 1.276], [3.099, 1.792, 3.172], [4.653, 0.896, 3.762], [4.65, 0.9, 0.701], [3.102, 1.793, 6.272], [3.102, 1.832, 8.163], [4.65, 0.906, 8.843], [4.654, 0.93, 5.659], [1.553, 4.471, 1.249], [1.585, 4.493, 3.144], [3.104, 3.582, 3.765], [3.105, 3.576, 0.64], [1.559, 4.478, 6.307], [1.553, 4.441, 8.259], [3.108, 3.578, 8.835], [3.137, 3.566, 5.654], [0.001, 1.794, 11.358], [0.003, 1.752, 13.244], [1.551, 0.893, 13.867], [1.554, 0.898, 10.783], [-1.554, 4.474, 11.345], [-1.586, 4.497, 13.233], [-0.002, 3.583, 13.866], [-0.003, 3.579, 10.738], [3.1, 1.797, 11.369], [3.099, 1.792, 13.266], [4.653, 0.896, 13.856], [4.65, 0.9, 10.794], [1.553, 4.471, 11.342], [1.585, 4.493, 13.237], [3.104, 3.582, 13.859], [3.105, 3.576, 10.734], [-0.0, 1.786, 16.415], [-0.0, 1.828, 18.312], [1.542, 0.907, 19.038], [1.557, 0.93, 15.768], [0.0, 1.79, 21.677], [-0.0, 1.752, 23.644], [1.563, 0.896, 24.255], [1.541, 0.905, 20.968], [-1.53, 4.495, 16.508], [-1.543, 4.443, 18.451], [0.0, 3.563, 19.037], [0.0, 3.554, 15.799], [-1.539, 4.476, 21.607], [-1.463, 4.573, 23.537], [0.0, 3.594, 24.254], [0.0, 3.556, 20.922], [3.102, 1.767, 16.474], [3.102, 1.811, 18.358], [4.662, 0.907, 19.038], [4.647, 0.93, 15.768], [3.102, 1.778, 21.641], [3.102, 1.659, 23.575], [4.641, 0.896, 24.255], [4.663, 0.905, 20.968], [1.53, 4.495, 16.508], [1.543, 4.443, 18.451], [3.102, 3.568, 19.029], [3.102, 3.55, 15.991], [1.539, 4.476, 21.607], [1.463, 4.573, 23.537], [3.102, 3.59, 24.311], [3.102, 3.57, 20.934], [-0.0, 1.786, 26.824], [-0.0, 1.828, 28.721], [1.542, 0.907, 29.448], [1.557, 0.93, 26.178], [-1.53, 4.495, 26.918], [-1.543, 4.443, 28.861], [0.0, 3.563, 29.447], [0.0, 3.554, 26.208], [3.102, 1.767, 26.884], [3.102, 1.811, 28.768], [4.662, 0.907, 29.448], [4.647, 0.93, 26.178], [1.53, 4.495, 26.918], [1.543, 4.443, 28.861], [3.102, 3.568, 29.438], [3.102, 3.55, 26.401]]}, "superlattice_after_relaxing": {"cell_A": [[6.204, 0.0, 0.0], [-3.102, 5.373, 0.0], [0.0, 0.0, 30.755]], "symbols": ["Al", "N", "Al", "N", "Al", "N", "Ga", "N", "Al", "N", "Ga", "N", "Al", "N", "Al", "N", "Al", "N", "Al", "N", "Al", "N", "Ga", "N", "Al", "N", "Al", "N", "Ga", "N", "Al", "N", "Al", "N", "Al", "N", "Al", "N", "Ga", "N", "Al", "N", "Al", "N", "Al", "N", "Al", "N", "Al", "N", "Ga", "N", "Ga", "N", "Al", "N", "Ga", "N", "Al", "N", "Ga", "N", "Ga", "N", "Al", "N", "Ga", "N", "Ga", "N", "Al", "N", "Ga", "N", "Al", "N", "Ga", "N", "In", "N", "Al", "N", "Ga", "N", "Ga", "N", "Al", "N", "Al", "N", "Ga", "N", "Ga", "N", "Al", "N"], "positions_A": [[0.002, 1.789, 1.257], [0.003, 1.749, 3.139], [1.552, 0.889, 3.765], [1.551, 0.899, 0.666], [0.001, 1.784, 6.289], [-0.0, 1.828, 8.178], [1.553, 0.897, 8.844], [1.551, 0.889, 5.674], [-1.555, 4.469, 1.225], [-1.586, 4.494, 3.117], [-0.003, 3.581, 3.767], [0.001, 3.569, 0.621], [-1.557, 4.476, 6.302], [-1.554, 4.438, 8.202], [-0.007, 3.579, 8.847], [-0.033, 3.564, 5.709], [3.101, 1.794, 1.255], [3.1, 1.789, 3.153], [4.653, 0.893, 3.756], [4.654, 0.898, 0.67], [3.102, 1.792, 6.275], [3.101, 1.832, 8.167], [4.65, 0.906, 8.853], [4.654, 0.929, 5.653], [1.556, 4.467, 1.229], [1.586, 4.491, 3.125], [3.105, 3.579, 3.755], [3.102, 3.57, 0.602], [1.559, 4.476, 6.311], [1.553, 4.439, 8.263], [3.108, 3.577, 8.849], [3.138, 3.564, 5.646], [0.0, 1.793, 11.383], [0.0, 1.752, 13.268], [1.551, 0.897, 13.899], [1.553, 0.897, 10.799], [-1.554, 4.474, 11.372], [-1.586, 4.498, 13.264], [0.0, 3.583, 13.901], [-0.003, 3.579, 10.754], [3.101, 1.796, 11.392], [3.101, 1.791, 13.287], [4.652, 0.896, 13.896], [4.65, 0.9, 10.805], [1.553, 4.473, 11.366], [1.585, 4.497, 13.26], [3.101, 3.581, 13.889], [3.105, 3.576, 10.749], [-0.001, 1.783, 16.436], [-0.0, 1.829, 18.325], [1.549, 0.909, 19.01], [1.551, 0.93, 15.803], [-0.0, 1.793, 21.655], [-0.0, 1.754, 23.641], [1.561, 0.899, 24.256], [1.545, 0.907, 20.954], [-1.56, 4.477, 16.467], [-1.555, 4.439, 18.425], [-0.0, 3.571, 19.011], [-0.0, 3.548, 15.839], [-1.538, 4.481, 21.602], [-1.463, 4.575, 23.542], [-0.0, 3.594, 24.255], [-0.0, 3.566, 20.909], [3.102, 1.793, 16.429], [3.102, 1.835, 18.329], [4.655, 0.908, 19.01], [4.652, 0.93, 15.801], [3.102, 1.779, 21.636], [3.102, 1.661, 23.581], [4.643, 0.899, 24.255], [4.659, 0.907, 20.955], [1.559, 4.478, 16.467], [1.555, 4.44, 18.425], [3.102, 3.574, 19.032], [3.101, 3.546, 15.776], [1.537, 4.481, 21.602], [1.463, 4.575, 23.542], [3.102, 3.591, 24.314], [3.102, 3.574, 20.939], [-0.0, 1.787, 26.842], [-0.0, 1.828, 28.753], [1.547, 0.904, 29.47], [1.556, 0.933, 26.192], [-1.53, 4.496, 26.925], [-1.541, 4.443, 28.878], [0.0, 3.568, 29.474], [0.0, 3.552, 26.222], [3.102, 1.767, 26.893], [3.102, 1.81, 28.784], [4.657, 0.904, 29.472], [4.648, 0.933, 26.191], [1.53, 4.496, 26.925], [1.542, 4.443, 28.878], [3.102, 3.568, 29.449], [3.102, 3.55, 26.413]]}, "run_times": ["r²SCAN+rVV10 relaxation of a strained layer in VASP, 2 runs (32 atoms): 926 to 1,975 s each on 16 vCPUs (AMD EPYC).", "r²SCAN and HSE06 levels of a strained layer in VASP, 2 runs (32 atoms): 957 to 2,853 s each on 16 vCPUs (AMD EPYC, Intel Xeon).", "r²SCAN levels of a strained layer, without and with spin–orbit coupling, in VASP, 2 runs (32 atoms): 460 to 1,460 s each on 16 vCPUs (AMD EPYC, Intel Xeon).", "r²SCAN relaxation of the superlattice in VASP, 2 runs (96 atoms): 1,574 to 3,133 s each on 60 vCPUs (AMD EPYC)."]}